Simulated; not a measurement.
{"formula": "CsCrF4", "space_group": "P-62m", "property": "band gap", "method": {"name": "HSE06, without phonons or spin–orbit coupling", "program": "dft", "known_error": "In our tests on 44 magnetic insulators of 3d metals, HSE06 missed the measured gap, mostly an edge of absorption, by 0.7 eV on average, and was usually too wide."}, "notes": ["Whether the gap is direct is judged in the zone of the magnetic cell, which is twice as large as the crystal's primitive cell and folds its bands.", "Excitations within a partly filled d shell can absorb light far below this gap.", "The remaining notes are on the crystal's structure and ground state.", "r²SCAN+U can choose the wrong magnetic order, or give one to a crystal that really has none."], "caution": "The crystal's structure or ground state is in some doubt; see the notes after the results.", "structure": {"cell": {"a": 9.609, "c": 3.881}, "sites": [["Cs", "3f", 0.4272, 0, 0], ["Cr", "3g", 0.7746, 0, 0.5], ["F", "3f", 0.7785, 0, 0], ["F", "3g", 0.1676, 0, 0.5], ["F", "6k", 0.1613, 0.7219, 0.5]], "relaxed_in": "r²SCAN+U (U = 1 eV on Cr)", "starting_structure": "a measured one from the Crystallography Open Database"}, "values": {"band_gap_eV": 5.08, "gap_type": "direct", "least_direct_gap_eV": 5.08, "sizes_of_the_largest_moments_within_atomic_spheres_μB": {"Cr": 2.37}}, "ground_state": {"method": "r²SCAN+U", "program": "dft", "energy_above_hull_meV_per_atom": 0, "band_gap_eV": 3.29, "magnetic_order": "antiferromagnetic"}, "notes_on_the_results": {"notes": ["The remaining notes are on the crystal's structure and ground state.", "In its magnetic order, a distortion shifts atoms by up to 0.01 Å, which is averaged out in the structure that is given."]}, "run_times": {"this_property": ["HSE06 single point with band energies (36 atoms, 8 k-points, bands at 3 k-points, spin-polarised): 2.1 min on 16 vCPUs (AMD EPYC)."]}}